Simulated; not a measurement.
{"formula": "Th2U2N7", "space_group": "Fd-3m", "property": "electric field gradients and quadrupole couplings", "method": {"name": "r²SCAN", "program": "dft", "known_error": "In our tests on 74 crystals, 83 quadrupole couplings of various elements lay typically 10% from the measured ones, and within 25% four times in five, though small ones can be far off."}, "notes": ["The gradients are for atoms at rest. Vzz is the tensor's principal value of largest size. A coupling is the size of eQVzz/h, for the isotope's tabulated quadrupole moment Q (Stone, IAEA, INDC(NDS)-0833, 2021). A site's number counts its element's sites in the structure's order.", "Spin–orbit coupling is left out, which can move the gradients at and beside Th and U. In our tests it moved some heavy elements' by next to nothing, and Bi's in Bi₂Se₃ by over half.", "We haven't compared a gradient at Th with measurement, so the known error doesn't cover it.", "The remaining notes are on the crystal's structure and ground state.", "In our tests against measurement, r²SCAN bound U₂N₃ too strongly, by 0.12 to 0.15 eV per atom, though it had UN's formation energy right."], "caution": "Some of these results are doubtful; see the notes after them.", "values": {"sites": {"Th": {"Vzz_1e21_V_per_m2": -35.0, "asymmetry": 0.0, "isotope": "229Th", "quadrupole_coupling_size_MHz": 2631, "highest_NQR_line_MHz": 789}, "U": {"Vzz_1e21_V_per_m2": null}, "N1": {"Vzz_1e21_V_per_m2": 0.0}, "N2": {"Vzz_1e21_V_per_m2": -0.76, "asymmetry": 0.17, "Vzz_axis": "along ⟨110⟩", "isotope": "14N", "quadrupole_coupling_size_MHz": 0.376, "highest_NQR_line_MHz": 0.298}}}, "structure": {"origin_choice": 2, "cell": {"a": 10.947}, "sites": [["Th", "16c", 0, 0, 0], ["U", "16d", 0.5, 0.5, 0.5], ["N", "8a", 0.125, 0.125, 0.125], ["N", "48f", 0.4133, 0.125, 0.125]], "relaxed_in": "r²SCAN", "starting_structure": "a calculated one from the Alexandria database"}, "ground_state": {"method": "r²SCAN", "program": "dft", "energy_above_hull_meV_per_atom": 24, "magnetic_order": "none"}, "notes_on_the_results": {"notes": ["In 10²¹ V/m², Vzz comes out as +43.3 (asymmetry 0.00) at U. That isn't given as a value, since the f shell may be partly filled, and this calculation can't be relied on for which of its orbitals are filled.", "By Löwdin's projections, N2's p orbital along the axis of Vzz holds 1.27 electrons, and the two across it 1.31 each on average. These counts move charge from anions to cations, so they compare only between sites with like neighbours, and to about 0.03 electron. In our tests an imbalance of under 0.2 electron followed the gradient poorly.", "At Th, a coarser mesh of k-points may change the gradient by up to a quarter, or by 0.04 × 10²¹ V/m² where it is small.", "The remaining notes are on the crystal's structure and ground state.", "The ground state's Fermi level lies about 0.1 eV below a gap of about 1.4 eV, with 2 holes between them for every 22 atoms. DFT can miss strong correlation in the 5f bands of uranium, so the real states at the Fermi level may be quite different.", "Spin–orbit coupling takes the ground state's density of states at the Fermi level from 0.57 to 0.44 per eV per atom."]}, "run_times": {"this_property": ["r²SCAN single point with electric field gradients (22 atoms, 9×9×9 k-mesh): 10 s on 16 vCPUs (AMD EPYC).", "r²SCAN single point with electric field gradients (22 atoms, 7×7×7 k-mesh): 39 s on 4 vCPUs (Intel Xeon).", "r²SCAN single point (22 atoms, 7×7×7 k-mesh): 42 s on 4 vCPUs (Intel Xeon).", "Together these used 8.1 vCPU-minutes."]}}